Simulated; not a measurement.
{"formula": "La3Pd2ZnIn3", "space_group": "P-62m", "property": "surface energy and work function", "of": {"face": "(1 0 -1 0)", "termination": "La, with Pd at 0.57 Å beneath it as cut"}, "method": {"name": "r²SCAN on a slab", "program": "dft", "known_error": "In our r²SCAN tests, work functions were 0.2 eV too low on average and up to 0.7 (37 faces of 16 crystals), and five elements' mean surface energies within 21% of measurement; compounds' are untested."}, "notes": ["The surface stress is rough: in our test on one face of a metal, it went from 0.8 to 1.9 N/m with the mesh and the thickness.", "The cut breaks 12.3 La–In (3.36 Å), 12.3 La–La (4.03 Å), 12.3 La–Pd (3.14 Å) and 6.1 Pd–In (2.99 Å) bonds per nm², for the two new faces together.", "The slab is bare and stoichiometric. A learned potential (PET-OMat) chose its cut and starting positions, from which r²SCAN relaxed it. A reconstruction may have been missed, and no other thickness was tried."], "values": {"surface_energy_J_per_m2": 1.13, "work_function_eV": 2.75, "tensile_surface_stress_averaged_over_directions_N_per_m": 1.0, "outer_atoms_move_out_from_slab_middle_A": {"La": -0.22}}, "structure": {"cell": {"a": 7.754, "c": 4.208}, "sites": [["La", "3f", 0.4183, 0, 0], ["Pd", "2d", "1/3", "2/3", 0.5], ["Zn", "1a", 0, 0, 0], ["In", "3g", 0.7562, 0, 0.5]], "relaxed_in": "r²SCAN", "starting_structure": "a guess, made by putting other elements into another crystal's structure, and relaxing or resizing it with learned potentials", "slab": {"atoms": 18, "thickness_A": 13.4, "surface_cell": {"a": 4.21, "b": 7.75, "gamma": 90.0}}}, "ground_state": {"method": "r²SCAN", "program": "dft", "energy_above_hull_meV_per_atom": 4, "magnetic_order": "none"}, "notes_on_the_results": {"notes": ["Another cut of this face gives 1.15 J/m²."]}, "run_times": {"this_property": ["The learned potential PET-OMat, first guess at the structure, which DFT may not use (9 atoms): 11 s on 4 vCPUs (AMD EPYC).", "The learned potential PET-OMat, screening and relaxations of candidate slabs, 3 runs (at most 112 atoms): from 22 s (1 face) to 2.4 min (10 faces) on 16 vCPUs (Intel Xeon), summing to 3.4 min.", "r²SCAN relaxation in a fixed cell, 5 runs (cell with vacuum): from 34 s (27 atoms, 25 k-points, 4 steps) to 8.2 min (72 atoms, 15 k-points, 6 steps) on 16 vCPUs (Intel Xeon), summing to 14 min.", "r²SCAN single point, 7 runs: from 31 s (27 atoms, 49 k-points, cell with vacuum) to 4.0 min (18 atoms, 644 k-points) on 16 vCPUs, summing to 15 min.", "r²SCAN single point, 3 runs (9 atoms): from 40 s (784 k-points) to 3.1 min (1,127 k-points) on 4 vCPUs (Intel Xeon), summing to 6.1 min.", "Together these used 9.1 vCPU-hours.", "These runs were for 5 cuts of its faces together."]}}